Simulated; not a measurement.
{"formula": "TmAs", "space_group": "Fm-3m", "property": "relaxed structure and ground state", "method": {"name": "rVV10", "program": "VASP 6.6.1", "in_general": "The crystal is relaxed with density functional theory in VASP, a plane-wave PAW code, using rVV10, a nonlocal van der Waals functional, with spin. DFT starts from a learned potential's guess (PET-MAD or PET-OMat) where that lies near the starting structure, and from the starting structure too where the guess goes far. A few collinear magnetic orders are tried wherever a moment survives, and the relaxation keeps the starting symmetry unless such an order lowers it. All this is at 0 K, for perfectly ordered crystals, without zero-point energy, spin–orbit coupling or a Hubbard U. VASP gives the energies, forces and stresses, and our own optimiser moves the atoms and the cell, with the stress corrected for the finite cutoff.", "caveats": ["Holding 4f in the core can leave false steps in formation energy against La and Lu, which keep it in the valence. We haven't measured them in rVV10. A frozen 4f shell overstates the lanthanides' contraction. In our r²SCAN tests against measured cells, insulators' volumes were typically 2% too large with Pr or Nd and 1 to 2% too small with Dy to Tm, against 0.5% too large with Y, La or Lu.", "Our PAW files hold the 4f electrons of Tm in the core, as those of a trivalent ion, so its 4f moments and levels are left out unless a method treats that shell by name."]}, "notes": ["Tm is calculated as trivalent, with its 4f electrons held in the core, so their moment and levels are left out.", "Holding 4f in the core can leave false steps in formation energy against La and Lu, which keep it in the valence. We haven't measured them in rVV10. A frozen 4f shell overstates the lanthanides' contraction. In our r²SCAN tests against measured cells, insulators' volumes were typically 2% too large with Pr or Nd and 1 to 2% too small with Dy to Tm, against 0.5% too large with Y, La or Lu."], "values": {"volume_Å3_per_atom": 24.12, "density_g_per_cm3": 8.4, "formation_energy_eV_per_atom": -1.459, "band_gap_eV": 0.0, "magnetic_order_without_4f_moments": "none"}, "structure": {"cell": {"a": 5.778}, "sites": [["Tm", "4a", 0, 0, 0], ["As", "4b", 0.5, 0.5, 0.5]], "relaxed_in": "rVV10", "starting_structure": "a measured one from the Crystallography Open Database", "before_relaxation": {"space_group": "Fm-3m", "cell": {"a": 5.711}, "sites": [["Tm", "4a", 0, 0, 0], ["As", "4b", 0.5, 0.5, 0.5]]}}, "measured": ["Measured at an unlisted temperature: a = 5.711 Å (Wyckoff, Crystal Structures, volume 1, 1963; COD 9008750). The relaxed volume is 3.6% larger."], "notes_on_the_results": {"notes": ["Relaxed TmAs: space group Fm-3m, 2 atoms in the primitive cell, 24.12 Å³ per atom, 8.40 g/cm³", "Neighbours: Tm has 6 As at 2.89 Å [TmAs₆ octahedron]. As has 6 Tm at 2.89 Å.", "Formation energy: −1.459 eV per atom, from hcp Tm (space group P6_3/mmc) and grey As (space group R-3m).", "Magnetism: no moments. No lower state came from starting with parallel spins. Tm's 4f moment is left out, since its 4f electrons are held in the core.", "Band gap (rVV10): none, so it is a metal. Its electrons could fill whole bands, but these overlap the next by at least 0.88 eV. The density of states at the Fermi level, averaged over about 0.1 eV, is 0.10 per eV per atom."]}, "run_times": {"this_calculation": ["VASP, rVV10 single point, 3 runs (2 atoms, light settings): from 10 s (9×9×9 k-mesh) to 22 s (9×9×9 k-mesh, spin-polarised) on 16 vCPUs (Intel Xeon), summing to 43 s.", "The learned potential PET-OMat, finite-difference Hessian to precondition DFT's relaxation, 2 runs (2 atoms): 9 s each on 4 vCPUs (AMD EPYC).", "VASP, rVV10 relaxation, 2 runs (2 atoms, 3 steps): 32 s (1,024 k-points) and 49 s (13×13×13 k-mesh) on 16 vCPUs.", "VASP, rVV10 single point with band energies (2 atoms, 1,024 k-points, bands at 96 k-points): 25 s on 16 vCPUs (AMD EPYC).", "Together these used 41 vCPU-minutes."]}}